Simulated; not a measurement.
{"formula": "Al6C3N2", "space_group": "R-3m", "property": "point defect", "of": {"defect": "interstitial H"}, "method": {"name": "HSE06 supercell at one k-point, with the atoms held where r²SCAN left them after a search in PBEsol, and corrected for its size", "program": "VASP 6.6.1, with our DFT code for the band gap and the permittivities, and pydefect 0.10.1 for the correction", "known_error": "Hydrogen's levels were 0.09 eV from measured ones on average in eight semiconductors; those tests had no host whose gap r²SCAN closes."}, "notes": ["Charges from +1 to −1 were calculated, in a supercell of 99 atoms whose images lie 9.8 Å apart. There, at one mean-value k-point, away from Γ, VASP relaxed eleven defect structures with PBEsol, and then, with r²SCAN, the best at each charge that the defect held. A relaxation stops, often at its first step in the second functional, once it is predicted to gain under 4 meV more in the first or 8 meV in the second, and that gain is counted. One that runs out of steps may have up to 50 meV left. The size correction (after Kumagai and Oba) uses a static permittivity of 12.2 to 13.2 by axis, from our DFT code's perturbation theory with r²SCAN. That functional gives this crystal next to no gap, so the permittivity is a rough one, from a coarse k-mesh that avoids the points of high symmetry, and with the response to a field in HSE06.", "Only its likeliest places were calculated, so a lower one may have been missed. Only the nearest neighbours are listed, so longer bonds may be left out."], "caution": "Some of these results are doubtful; see the notes after them.", "structure": {"cell": {"a": 3.257, "c": 40.257}, "sites": [["Al", "6c", 0, 0, 0.0873], ["Al", "6c", 0, 0, 0.1893], ["Al", "6c", 0, 0, 0.3087], ["C", "3a", 0, 0, 0], ["C", "6c", 0, 0, 0.1349], ["N", "6c", 0, 0, 0.2636]], "relaxed_in": "r²SCAN", "starting_structure": "a measured one from the Crystallography Open Database"}, "values": {"host_band_gap_eV": 0.41, "stable_charges": [1, 0], "further_charges_may_be_stable": true, "transition_levels": [{"charges": "+1/0", "above_valence_band_eV": null, "below_conduction_band_eV": null}]}, "ground_state": {"method": "r²SCAN", "program": "our DFT code", "energy_above_hull_meV_per_atom": 101, "magnetic_order": "none"}, "notes_on_the_results": {"notes": ["VASP then ran HSE06 on three of the defect's structures and on the perfect cell, with the atoms held. Those are the states that were stable in r²SCAN or might become so, and the hybrid hasn't tested any other charge. The valence-band top is the perfect cell's highest level, moved by r²SCAN's step from its k-point to the true top, and the gap of 0.4 eV is HSE06's by our DFT code.", "As the Fermi level rises through the gap, the defect's charge goes from +1 to 0. (+1/0) isn't settled: at a charge of 0, not every starting structure settled in the search for a distortion that traps its electron. It isn't known whether the defect can turn negative.", "Counting from the valence-band top, the study from r²SCAN's energies, in the same gap, has (+1/0) not settled.", "At a charge of +1, it has 1 C at 1.11 Å.", "In HSE06 some of the charge is in a band at a charge of 0, so that state is left out.", "These further numbers aren't settled. A state at a charge of 0 isn't counted, since some of the charge is in a band. If it is counted, then by HSE06's own states, at +1, 0 and −1, (+1/0) lies 0.43 eV inside the conduction band. The energy of so spread a hole depends on the cell. At its one k-point, the perfect crystal's highest filled level lies 0.12 eV below the valence-band top, and the hole gains up to 0.12 eV by exchange with itself.", "In r²SCAN the crystal's bands meet or nearly do, so its step to the valence-band top is rough.", "The remaining notes are on the crystal's structure and ground state.", "The ground state's bands, in r²SCAN, touch or overlap only slightly, and that functional can close a real gap."]}, "run_times": {"this_property": ["Our DFT code, r²SCAN single point (11 atoms, 100 k-points): 5 s on 4 vCPUs (AMD EPYC).", "Our DFT code, HSE06 single point (11 atoms, 128 k-points): 14 s on 16 vCPUs (AMD EPYC).", "Our DFT code, r²SCAN single point with band energies (11 atoms, 196 k-points, bands at 4 k-points): 6 s on 4 vCPUs (AMD EPYC).", "Our DFT code, r²SCAN DFPT permittivity and Born charges with their ground state (11 atoms, 100 k-points): 41 s on 16 vCPUs (AMD EPYC).", "Our DFT code, HSE06 DFPT permittivity and Born charges with their ground state (11 atoms, 100 k-points): 31 min on 16 vCPUs (AMD EPYC).", "Our DFT code, r²SCAN DFPT Γ-point phonons with their ground state (11 atoms, 100 k-points): 2.1 min on 16 vCPUs (AMD EPYC).", "pydefect, finite-size charge corrections, 13 runs: 2 to 3 s each on 4 vCPUs (AMD EPYC), summing to 33 s.", "Its runs, timed or not, include those on the perfect crystal, and the semilocal search for the defect's structures."]}}